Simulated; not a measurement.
{"formula": "Y3InTe", "space_group": "P2_1/m", "property": "relaxed structure and formation energy", "method": {"name": "r²SCAN+rVV10", "program": "dft"}, "notes": ["A learned potential took the relaxation's first steps, and DFT finished it. No distortion of lower symmetry was looked for, except any that an order of spins or orbitals brings, so the crystal may be unstable against one.", "The values with spin–orbit coupling rest on a further run, with no atom moved. All the others leave it out.", "The hull is built from a list of measured and predicted phases of these elements, in the same method. Most of those were relaxed by a learned potential and then loosely by DFT, which in a few left the potential's cell as it was.", "In our tests the cohesive energies of 22 transition metals missed by 0.4 eV per atom on average, and a compound carries its elements' errors in proportion.", "The states at the Fermi level are averaged over about 0.1 eV.", "A label such as Y1 counts that element's sites, in the structure's order.", "The formation energy is relative to hcp Y (ferromagnetic in r²SCAN+rVV10, unlike the real metal; the moments lower that metal by about 40 meV per Y atom), fcc In and trigonal Te.", "Our list of phases has no other structure of this formula, so none was compared."], "values": {"formation_energy_eV_per_atom": -0.855, "energy_above_hull_meV_per_atom": 93, "cohesive_energy_eV_per_atom": 4.49, "band_gap_eV": 0.0, "states_at_fermi_level_per_eV_per_atom": 0.55, "unenhanced_sommerfeld_coefficient_mJ_per_K2_per_mol_of_atoms": 1.29, "density_g_per_cm3": 5.75, "volume_Å3_per_atom": 29.42, "magnetic_order": "none", "formation_energy_with_spin_orbit_eV_per_atom": -0.854, "band_gap_with_spin_orbit_eV": 0.0, "states_at_fermi_level_with_spin_orbit_per_eV_per_atom": 0.55, "dimensions_of_bonding": 3, "is_polar": false, "nearest_neighbours_Å": {"Y–In": 3.07, "Y–Te": 3.1}, "neighbours": {"Y1": "3 In (2 at 3.12 and 1 at 4.01 Å), 3 Te (1 at 3.14 and 2 at 3.17 Å) and 5 Y at 3.41 to 3.89 Å", "Y2": "3 Te (2 at 3.10 and 1 at 3.15 Å), 2 In at 3.20 Å and 5 Y at 3.41 to 3.76 Å", "Y3": "4 In (2 at 3.07, 1 at 3.46 and 1 at 3.77 Å), 1 Te at 3.23 Å and 7 Y at 3.53 to 3.76 Å", "In": "9 Y at 3.07 to 4.01 Å", "Te": "7 Y at 3.10 to 3.23 Å"}, "lowest_mixture_of_other_formulas": [{"formula": "Y5In2Te2", "space_group": "Cmce", "share_of_atoms": 0.54, "formation_energy_eV_per_atom": -1.048, "structure_is_from": "Alexandria"}, {"formula": "Y6InTe2", "space_group": "Pnma", "share_of_atoms": 0.36, "formation_energy_eV_per_atom": -0.895, "structure_is_by_analogy": true}, {"formula": "Y3In2", "space_group": "I4/mcm", "share_of_atoms": 0.1, "formation_energy_eV_per_atom": -0.598, "structure_is_by_analogy": true}], "energy_above_that_mixture_meV_per_atom": 93}, "structure": {"cell": {"a": 7.018, "b": 4.633, "c": 9.107, "beta": 96.52}, "sites": [["Y", "2e", 0.0042, 0.25, 0.2278], ["Y", "2e", 0.5157, 0.25, 0.1788], ["Y", "2e", 0.6952, 0.25, 0.5569], ["In", "2e", 0.2321, 0.25, 0.6515], ["Te", "2e", 0.7669, 0.25, 0.9138]], "relaxed_in": "r²SCAN+rVV10", "before_relaxation": {"source": "a calculated one from the Alexandria database", "space_group": "P2_1/m", "cell": {"a": 7.055, "b": 4.68, "c": 9.105, "beta": 96.79}, "sites": [["Y", "2e", 0.0036, 0.25, 0.2291], ["Y", "2e", 0.5131, 0.25, 0.1776], ["Y", "2e", 0.6942, 0.25, 0.5566], ["In", "2e", 0.2325, 0.25, 0.6517], ["Te", "2e", 0.7694, 0.25, 0.9131]]}}, "notes_on_the_results": {"notes": ["Through their 3 Te, Y1 and Y2 each share edges with 3 Y, and corners with 12 Y (Y–Te–Y 66 to 157°). Through its 1 Te, Y3 shares corners with 6 Y (Y–Te–Y 68 to 157°). That count leaves out In.", "No lower state came from starting with parallel or opposed spins."], "on_the_method": {"known_error": "On compounds with a large volume per atom in our tests, it missed measured formation enthalpies by 0.06 eV per atom and volumes by 1.7% on average. Its competing phases and elements may have used any of our builds. Put on one zero, their energies agreed within 0.13 meV per atom in nine of ten, but about one magnetic run in fifty ended in another state."}}, "run_times": {"relaxation_and_ground_state": ["The learned potential PET-MAD, first guess at the structure, which DFT may not use (10 atoms): 18 s on 4 vCPUs (Intel Xeon).", "r²SCAN+rVV10 single point, 3 runs (10 atoms): from 13 s (120 k-points, light settings) to 20 s (32 k-points, spin-polarised) on 4 vCPUs (AMD EPYC), summing to 49 s.", "r²SCAN+rVV10 single point, 9 runs: from 10 s (10 atoms, 294 k-points) to 46 s (20 atoms, 60 k-points, spin-polarised, light settings) on 16 vCPUs, summing to 3.1 min.", "r²SCAN+rVV10 relaxation (10 atoms, 144 k-points, 6 steps): 21 s on 16 vCPUs (AMD EPYC).", "r²SCAN+rVV10 single point with band energies (10 atoms, 168 k-points, bands at 224 k-points): 14 s on 16 vCPUs (AMD EPYC).", "r²SCAN+rVV10 single point with density of states (10 atoms, 72 k-points, 576-point k-mesh for the density of states): 10 s on 16 vCPUs (AMD EPYC).", "r²SCAN+rVV10+SOC single point with density of states (10 atoms, 72 k-points, 576-point k-mesh for the density of states): 40 s on 16 vCPUs (AMD EPYC).", "Together these used 77 vCPU-minutes."]}}